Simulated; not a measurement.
{"formula": "Eu2Pt2O7", "space_group": "Fd-3m", "property": "relaxed structure and formation energy", "method": {"name": "r²SCAN", "program": "our DFT code", "known_error": "On oxides and halides in our tests, it missed measured formation enthalpies by 0.07 eV per atom and volumes by 1% on average. Its competing phases and elements may have used any of our builds. Put on one zero, their energies agreed within 0.13 meV per atom in nine of ten, but about one magnetic run in fifty ended in another state."}, "notes": ["A learned potential took the relaxation's first steps, and DFT finished it. No distortion of lower symmetry was looked for, except any that an order of spins or orbitals brings, so the crystal may be unstable against one.", "The values with spin–orbit coupling rest on a further run, with no atom moved and the spins started along c. All the others leave it out. In our tests on six compounds, our DFT code and VASP differed by 0.01 eV per atom on average in the coupling's effect on the formation energy.", "The hull is built from a list of measured and predicted phases of these elements, in the same method. Most of those were relaxed by a learned potential and then loosely by DFT, which in a few left the potential's cell as it was.", "In our tests the cohesive energies of 22 transition metals missed by 0.4 eV per atom on average, and a compound carries its elements' errors in proportion.", "A label such as O1 counts that element's sites, in the structure's order.", "The formation energy is relative to distorted bcc Eu (antiferromagnetic in r²SCAN), fcc Pt and O₂ molecules.", "Our list of phases has no other structure of this formula, so none was compared.", "r²SCAN can make the volume of a compound of divalent Eu 5% too small. It also binds trivalent Eu too weakly, by about 0.6 eV for each Eu atom beyond its usual error, in our test against measurement.", "r²SCAN can choose the wrong magnetic order in a metal."], "caution": "Some of these results are doubtful; see the notes after them.", "values": {"formation_energy_eV_per_atom": -1.911, "energy_above_hull_meV_per_atom": 0, "cohesive_energy_eV_per_atom": 5.15, "band_gap_eV": 0.0, "states_at_fermi_level_per_eV_per_atom": 0.46, "unenhanced_sommerfeld_coefficient_mJ_per_K2_per_mol_of_atoms": 1.09, "density_g_per_cm3": 9.79, "volume_Å3_per_atom": 12.43, "magnetic_order": "ferromagnetic", "kind_of_order_is_decided_in_this_method": true, "net_moment_μB_per_formula_unit": 12.0, "formation_energy_with_spin_orbit_eV_per_atom": -1.939, "band_gap_with_spin_orbit_eV": 0.0, "states_at_fermi_level_with_spin_orbit_per_eV_per_atom": 0.5, "dimensions_of_bonding": 3, "is_polar": false, "nearest_neighbours_Å": {"Pt–O": 2.03, "Eu–O": 2.23}, "neighbours": {"Eu": "8 O (2 at 2.23 and 6 at 2.48 Å)", "Pt": "6 O at 2.03 Å [PtO₆ octahedron, angles 81 to 99°]", "O1": "4 Eu at 2.23 Å", "O2": "2 Pt at 2.03 Å (128° apart) and 2 Eu at 2.48 Å"}, "shortest_distances_of_other_pairs_Å": {"Eu–Eu": 3.64, "Eu–Pt": 3.64, "Pt–Pt": 3.64}, "lowest_mixture_of_other_formulas": [{"formula": "PtO2", "space_group": "Pnnm", "share_of_atoms": 0.545, "formation_energy_eV_per_atom": -0.625, "structure_is_from": "the Materials Project"}, {"formula": "Eu2O3", "space_group": "Ia-3", "share_of_atoms": 0.455, "formation_energy_eV_per_atom": -3.137}], "energy_above_that_mixture_meV_per_atom": -144}, "structure": {"origin_choice": 2, "cell": {"a": 10.303}, "sites": [["Eu", "16c", 0, 0, 0], ["Pt", "16d", 0.5, 0.5, 0.5], ["O", "8a", 0.125, 0.125, 0.125], ["O", "48f", 0.4138, 0.125, 0.125]], "relaxed_in": "r²SCAN", "before_relaxation": {"source": "a calculated one from the Materials Project", "space_group": "Fd-3m", "origin_choice": 2, "cell": {"a": 10.346}, "sites": [["Eu", "16c", 0, 0, 0], ["Pt", "16d", 0.5, 0.5, 0.5], ["O", "8a", 0.125, 0.125, 0.125], ["O", "48f", 0.4159, 0.125, 0.125]]}}, "notes_on_the_results": {"notes": ["The states at the Fermi level are averaged over about 0.1 eV. Its bands overlap so little that this average may be what gives it most of them, so they and the Sommerfeld coefficient are only rough.", "Through its 8 O, Eu shares edges with 6 Eu and 6 Pt. Through its 6 O, Pt shares edges with 6 Eu, and corners with 6 Pt (Pt–O–Pt 128°).", "The relaxed crystal is itself among the listed phases, one from the Materials Project, and the Materials Project or the COD lists a sample in its space group.", "Its Eu has a moment of about 6 μB, which marks it as trivalent, or nearly so. The real trivalent ion has no moment in its ground state, since its orbital moment, which is left out here, cancels its spin. r²SCAN also puts its one empty majority-spin 4f level at or just above the Fermi level, which closes any real gap or makes it far too narrow.", "It has no gap, as the valence and conduction bands overlap, by at least 0.06 eV. r²SCAN puts europium's filled 4f states too high, which often closes a gap, and then makes its magnetic order unreliable. In that functional the crystal's electrons nearly fill whole bands, so the real one may well be a semiconductor."]}, "run_times": {"relaxation_and_ground_state": ["Our DFT code, r²SCAN single point, 11 runs (22 atoms, spin-polarised): from 15 s (5×5×5 k-mesh, light settings) to 24 s (4×4×4 k-mesh, light settings) on 4 vCPUs (AMD EPYC), summing to 3.4 min.", "Our DFT code, r²SCAN single point, 12 runs (spin-polarised): from 12 s (22 atoms, 4×4×4 k-mesh, light settings) to 81 s (44 atoms, 216 k-points) on 16 vCPUs (AMD EPYC), summing to 5.2 min.", "Our DFT code, r²SCAN relaxation, 2 runs (22 atoms, 5×5×5 k-mesh, spin-polarised): 11 s (5 steps) and 46 s (6 steps) on 16 vCPUs (AMD EPYC).", "Our DFT code, r²SCAN single point with band energies, 2 runs (22 atoms, 432 k-points, spin-polarised): 14 s (bands at 18 k-points) and 31 s (bands at 47 k-points) on 16 vCPUs (AMD EPYC).", "Our DFT code, r²SCAN single point with density of states (22 atoms, 4×4×4 k-mesh, 8×8×8 k-mesh for the density of states, spin-polarised): 14 s on 16 vCPUs (AMD EPYC).", "Our DFT code, r²SCAN+SOC single point with density of states (22 atoms, 4×4×4 k-mesh, 8×8×8 k-mesh for the density of states): 5.2 min on 16 vCPUs (AMD EPYC).", "Together these used 3.5 vCPU-hours."]}}